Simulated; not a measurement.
{"formula": "ZrPdAs", "space_group": "P-62m", "property": "magnetic moments under pressure", "method": {"name": "r²SCAN, from cells of slightly less and more volume with the shape and atoms relaxed, at 0 K", "program": "dft", "known_error": "In our tests of r²SCAN on three strongly magnetic metals, the net moment's fall with pressure was within 12% of the measured one in two of them, but three times too small in YFe₂, and in 29 crystals whose d ln m/d ln V was 1 or more, another meta-GGA found no magnetic order in half, and typically differed by a factor of two in the rest."}, "caution": "Some of these results are doubtful; see the notes after them.", "structure": {"cell": {"a": 6.73, "c": 3.965}, "sites": [["Zr", "3f", 0.405, 0, 0], ["Pd", "3g", 0.738, 0, 0.5], ["As", "1a", 0, 0, 0], ["As", "2d", "1/3", "2/3", 0.5]], "relaxed_in": "r²SCAN", "starting_structure": "a calculated one from the Materials Cloud three-dimensional crystals database, as copied in the data set Massive Atomic Diversity"}, "values": {"log_moment_slope_with_log_volume": null, "hydrostatic_bulk_modulus_GPa": 152}, "ground_state": {"method": "r²SCAN", "program": "dft", "energy_above_hull_meV_per_atom": 56, "magnetic_order": "ferromagnetic", "kind_of_order_is_decided_in_this_method": false}, "notes_on_the_results": {"notes": ["With 2% less and more volume (steps of 0.02 in ln V), and the shape and atoms relaxed, in the same magnetic order, the pressure changes by +3.20 and −2.90 GPa, which is a bulk modulus of 152 GPa. Each 1% of volume changes a by 0.33% and c by 0.34%.", "The integral of the spin density's size, which is 0.10 μB per atom, changes by −1.73% when squeezed and by −1.71% when stretched. Those make no single slope, as where the spin state changes. The squeezed side alone gives a d ln m/d ln V of 0.87 and the stretched side −0.86, and neither counts as a result.", "The remaining notes are on the crystal's structure and ground state.", "Another structure of this formula, one built by analogy with a form of ZrNiAs, in space group Pnma, lies 22 meV per atom below the crystal.", "Another structure of this formula, a measured one (COD 1526314) in space group Pmmn, lies 19 meV per atom below the crystal.", "The magnetic order is undecided, since the lowest states are too close to rank with confidence. DFT often gives a metal weak moments that the real one lacks, so this one's may not be real."]}, "run_times": {"this_property": ["r²SCAN relaxation in a fixed cell, 7 runs (9 atoms, 832 k-points, spin-polarised): from 27 s (1 step) to 80 s (4 steps) on 16 vCPUs, summing to 4.7 min."]}}